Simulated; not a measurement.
{"formula": "Ti2O", "space_group": "P-3m1", "property": "surface energy and work function", "of": {"face": "(0 0 0 1)", "termination": "half a plane of O, with Ti at 1.29 Å beneath it as cut"}, "method": {"name": "r²SCAN on a slab", "program": "dft", "known_error": "In our r²SCAN tests, work functions were 0.2 eV too low on average and up to 0.7 (37 faces of 16 crystals), and five elements' mean surface energies within 21% of measurement; compounds' are untested."}, "notes": ["The surface stress is rough: in our test on one face of a metal, it went from 0.8 to 1.9 N/m with the mesh and the thickness.", "The cut leaves half of one plane on each side, and a face that ends in a whole plane can have very different values.", "The cut breaks 39.8 Ti–O (2.14 Å) and 39.8 Ti–Ti (3.10 Å) bonds per nm², for the two new faces together.", "The slab is bare and stoichiometric. A learned potential (PET-OMat) chose its cut and starting positions, from which r²SCAN relaxed it. A reconstruction may have been missed, and no other thickness was tried.", "The remaining notes are on the crystal's structure and ground state.", "A real form can lie above another if it is made at high pressure or temperature. DFT can also misrank two forms, as r²SCAN puts rutile above anatase, and hcp Co above bcc."], "caution": "The crystal's structure or ground state is in some doubt; see the notes after the results.", "structure": {"cell": {"a": 2.952, "c": 4.813}, "sites": [["Ti", "2d", "1/3", "2/3", 0.2688], ["O", "1a", 0, 0, 0]], "relaxed_in": "r²SCAN", "starting_structure": "a calculated one from the Materials Project", "slab": {"atoms": 18, "thickness_A": 14.4, "surface_cell": {"a": 2.95, "b": 5.11, "gamma": 90.0}}}, "values": {"surface_energy_J_per_m2": 1.81, "work_function_eV": 4.47, "tensile_surface_stress_averaged_over_directions_N_per_m": -0.4, "outer_atoms_move_out_from_slab_middle_A": {"O": -0.29}}, "ground_state": {"method": "r²SCAN", "program": "dft", "energy_above_hull_meV_per_atom": 6, "magnetic_order": "none"}, "notes_on_the_results": {"notes": ["The remaining notes are on the crystal's structure and ground state.", "The crystal lies 6 meV per atom above another structure of this formula, one built by analogy with a form of Ti₆O₂N, in space group Pnnm."]}, "run_times": {"this_property": ["The learned potential PET-OMat, first guess at the structure, which DFT may not use (3 atoms): 10 s on 4 vCPUs (AMD EPYC).", "The learned potential PET-OMat, screening and relaxations of candidate slabs, 3 runs (at most 112 atoms): from 18 s (1 face) to 91 s (12 faces) on 16 vCPUs, summing to 2.1 min.", "r²SCAN relaxation in a fixed cell, 4 runs (cell with vacuum): from 56 s (21 atoms, 91 k-points, 6 steps) to 1.8 min (18 atoms, 104 k-points, 6 steps) on 16 vCPUs (AMD EPYC), summing to 5.8 min.", "r²SCAN single point, 6 runs: from 11 s (18 atoms, 209 k-points, cell with vacuum) to 30 s (6 atoms, 3,120 k-points) on 16 vCPUs, summing to 2.2 min.", "r²SCAN single point, 2 runs (3 atoms): 25 s (5,510 k-points) and 33 s (5,928 k-points) on 4 vCPUs (AMD EPYC).", "Together these used 2.8 vCPU-hours.", "These runs were for 4 cuts of its faces together."]}}